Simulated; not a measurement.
{"formula": "Ba2CuAu", "space_group": "Pmc2_1", "property": "phonon-limited electrical resistivity", "method": {"name": "Harmonic phonons and their coupling to the electrons by linear response in r²SCAN, without spin–orbit coupling, and then the Boltzmann equation, whose result our own script scales to the converged plasma energy", "program": "dft", "known_error": "In our tests it gave 0.35 to 1.6 times the measured resistivities of 37 compounds, and typically 0.85 times."}, "notes": ["Cu and Au are ordered here on sites with like surroundings, over which a real sample may mix them at random. The resistivity is the ordered model's. Scattering by disorder is left out, and can far outweigh the phonons', so the disordered alloy's may be many times higher.", "The mesh of phonons stands for a supercell 13 Å wide. The electrons' smearing of 0.4 eV, with which the phonons were calculated, can hide a weak charge-density wave. For the sums over the Fermi surface, the phonons and their coupling were interpolated onto a much denser mesh.", "The resistivity that is given without an axis is the inverse of the conductivity's mean over directions, the mean free path is a mean too, and the plasma energy a root mean square.", "The mean free path isn't scaled to the converged plasma energy, and its convergence with the mesh for the Fermi surface wasn't checked. With an eighth of the points on the mesh for the Fermi surface, the resistivity comes out within 1%, and the wire's differs by under 1%. The full mesh's density of states is within 3% of the converged one. The phonons' own mesh wasn't refined. At q = (0, 0, 0.5), q = (0, 0.5, 0.5), q = (0.5, 0, 0.5) and q = (0.5, 0.5, 0.5) in the reciprocal axes of the cell that is given, where a distortion would double the primitive cell, the phonons are merely interpolated, so an instability there could be missed.", "Spin–orbit coupling is left out, which may matter with Au.", "In our tests on 20 superconductors, λ in r²SCAN was typically 1.5 times the value inferred from experiment."], "structure": {"cell": {"a": 4.703, "b": 6.47, "c": 8.639}, "sites": [["Ba", "2a", 0, 0.1232, 0], ["Ba", "2b", 0.5, 0.3753, 0.3609], ["Cu", "2a", 0, 0.3445, 0.6512], ["Au", "2b", 0.5, 0.1472, 0.7117]], "relaxed_in": "r²SCAN", "starting_structure": "a calculated one from the Open Quantum Materials Database"}, "values": {"resistivity_300K_microohm_cm": 68, "resistivity_by_axis_300K_microohm_cm": {"a": 56, "b": 73, "c": 79}, "resistivity_rise_300K_percent_per_K": 0.34, "resistivity_77K_microohm_cm": 16, "resistivity_of_8nm_wire_along_best_of_three_axes_300K_microohm_cm": 79, "current_weighted_mean_free_path_300K_nm": 5.1, "drude_lifetime_300K_fs": 13, "electronic_thermal_conductivity_by_wiedemann_franz_300K_W_per_m_K": 11, "plasma_energy_eV": 2.4, "plasma_energy_by_axis_eV": {"a": 2.6, "b": 2.4, "c": 2.2}, "root_mean_square_fermi_speed_1e6_m_per_s": 0.33, "states_of_both_spins_at_fermi_level_per_eV_per_atom": 0.65, "electron_phonon_coupling_lambda": 0.35, "transport_electron_phonon_coupling": 0.35, "phonon_energy_below_which_half_of_the_transport_coupling_lies_meV": 7.2, "phonon_energy_below_which_half_of_the_resistivity_at_77K_lies_meV": 7.0}, "ground_state": {"method": "r²SCAN", "program": "dft", "energy_above_hull_meV_per_atom": 33, "magnetic_order": "none"}, "notes_on_the_results": {"notes": ["In μΩ cm, the resistivity is 1207 times the transport coupling, λ_tr, over the square of the plasma energy in eV, times 0.99 for how fully 300 K excites the phonons, and times 0.92 for the rest: the current favours the states that scatter least, and the bands change within kT of the Fermi level. The rise with temperature and the value at 77 K are by Ziman's formula, which at 77 K lay 10 to 80% above the full Boltzmann equation in our tests.", "The wire is a square one along a, the best of three directions at right angles, whose walls scatter every electron diffusely. Wires in other directions may differ: in our two tests on cubic metals, they gave up to 7% more in NiAl, and about twice as much in ReO₃."]}, "run_times": {"this_property": ["r²SCAN single point, 2 runs (8 atoms): 30 s (36 k-points) and 2.1 min (360 k-points) on 4 vCPUs (Intel Xeon).", "r²SCAN relaxation (8 atoms, 144 k-points, 2 steps): 10 s on 16 vCPUs (Intel Xeon).", "r²SCAN DFPT electron–phonon coupling with its ground state, Boltzmann resistivity and Eliashberg equations (8 atoms, 216 k-points, 8-point q-mesh, 4,096-point fine k- and q-mesh): 54 min on 60 vCPUs (Intel Xeon).", "Together these used 54 vCPU-hours."]}}